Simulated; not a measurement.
{"formula": "NaFe2Br8", "space_group": "P-1", "property": "relaxed structure and formation energy", "method": {"name": "r²SCAN+U+rVV10 (U = 2.5 eV on Fe)", "program": "dft", "known_error": "On oxides and halides with a U in our tests, it missed measured formation enthalpies by 0.03 eV per atom and volumes by 2% on average. Its competing phases and elements may have used any of our builds. Put on one zero, their energies agreed within 0.13 meV per atom in nine of ten, but about one magnetic run in fifty ended in another state."}, "notes": ["A learned potential took the relaxation's first steps, and DFT finished it. No distortion of lower symmetry was looked for, except any that an order of spins or orbitals brings, so the crystal may be unstable against one.", "The hull is built from a list of measured and predicted phases of these elements, in the same method. Most of those were relaxed by a learned potential and then loosely by DFT, which in a few left the potential's cell as it was.", "The energies of the metals with a U, and of O₂, F₂ and Cl₂, each have a shift that is fitted to measured formation enthalpies.", "A label such as Br1 counts that element's sites, in the structure's order.", "The formation energy is relative to bcc Na, Fe's fitted energy and solid Br₂.", "Its gap is called direct or indirect in the zone of the magnetic cell, which is twice as large as the crystal's primitive cell and folds its bands.", "In our tests on five chlorides and bromides, the gap in r²SCAN with a U was up to 1.5 eV too narrow.", "r²SCAN+U+rVV10 can choose the wrong magnetic order, or give one to a crystal that really has none."], "caution": "Some of these results are doubtful; see the notes after them.", "values": {"formation_energy_eV_per_atom": -0.716, "energy_above_hull_meV_per_atom": 90, "band_gap_eV": 0.75, "gap_is_direct": false, "least_direct_gap_eV": 0.8, "density_g_per_cm3": 3.68, "volume_Å3_per_atom": 31.75, "magnetic_order": "antiferromagnetic", "kind_of_order_is_decided_in_this_method": false, "net_moment_μB_per_formula_unit": 0.0, "dimensions_of_bonding": 2, "is_polar": false, "nearest_neighbours_Å": {"Fe–Br": 2.33, "Na–Br": 2.93}, "neighbours": {"Na": "6 Br (2 at 2.93 and 4 at 3.00 Å) [NaBr₆ octahedron, angles 77 to 103°]", "Fe": "4 Br (2 at 2.33, 1 at 2.34 and 1 at 2.40 Å) [FeBr₄ tetrahedron, angles 105 to 112°]", "Br1": "1 Fe at 2.40 Å and 1 Br at 2.83 Å (Fe–Br–Br 115°)", "Br2": "1 Fe at 2.33 Å and 1 Na at 3.00 Å", "Br3": "1 Fe at 2.33 Å and 1 Na at 3.00 Å", "Br4": "1 Fe at 2.34 Å and 1 Na at 2.93 Å"}, "shortest_distances_of_other_pairs_Å": {"Na–Fe": 3.69}, "lowest_mixture_of_other_formulas": [{"formula": "FeBr3", "space_group": "R-3", "share_of_atoms": 0.727, "formation_energy_eV_per_atom": -0.658, "structure_is_from": "the Materials Project"}, {"formula": "NaBr", "space_group": "Fm-3m", "share_of_atoms": 0.182, "formation_energy_eV_per_atom": -1.8, "structure_is_from": "the Materials Project"}, {"formula": "Br2", "share_of_atoms": 0.091}], "energy_above_that_mixture_meV_per_atom": 90}, "structure": {"cell": {"a": 6.566, "b": 6.614, "c": 8.238, "alpha": 90.85, "beta": 96.49, "gamma": 100.51}, "sites": [["Na", "1a", 0, 0, 0], ["Fe", "2i", 0.35, 0.8218, 0.7326], ["Br", "2i", 0.1772, 0.6519, 0.4817], ["Br", "2i", 0.2318, 0.6554, 0.9607], ["Br", "2i", 0.277, 0.1537, 0.7453], ["Br", "2i", 0.2965, 0.1779, 0.2808]], "relaxed_in": "r²SCAN+U+rVV10 (U = 2.5 eV on Fe)", "before_relaxation": {"source": "a calculated one from the Alexandria database", "space_group": "C2/m", "cell": {"a": 11.685, "b": 11.331, "c": 6.68, "beta": 100.3}, "sites": [["Na", "2a", 0, 0, 0], ["Fe", "4i", 0.2195, 0, 0.6675], ["Br", "4i", 0.2298, 0, 0.3245], ["Br", "4i", 0.4168, 0, 0.8104], ["Br", "8j", 0.1272, 0.1672, 0.7692]]}}, "notes_on_the_results": {"notes": ["The crystal's relaxation began in space group C2/m with 11 atoms in the primitive cell, and didn't keep that symmetry.", "Through its 6 Br, Na shares edges with 2 Fe, and corners with 2 Fe. Through its 4 Br, Fe shares an edge with 1 Na, and a corner with 1 Na.", "The strongest bonds, judged by their lengths, form layers, and the shortest contact between those is Br–Br at 3.48 Å.", "Another structure of this formula, one from Alexandria in space group C2/m, lies 11 meV per atom above the crystal.", "The magnetic order is undecided, since the lowest states are too close to rank with confidence.", "The pattern of the opposed spins is in doubt, since the order that was lowest in rougher runs seems to lack a change of structure by which the ground state gained. The gap depends on the order: in r²SCAN+U+rVV10 and on the same k-points, another state, with a net moment of 9.0 μB per formula unit, has a gap that is 0.08 eV narrower.", "Occupations of the d shells' natural orbitals, out of 1 for each spin, with U = 2.5 eV on Fe: Fe, majority 1.00 × 4, 0.99 and minority 0.31, 0.27, 0.23, 0.14, 0.12."]}, "run_times": {"relaxation_and_ground_state": ["The learned potential PET-OMat, first guess at the structure, which DFT may not use (11 atoms): 10 s on 4 vCPUs (Intel Xeon).", "r²SCAN+U+rVV10 single point, 7 runs (11 atoms): from 13 s (36 k-points, spin-polarised, light settings) to 40 s (24 k-points, spin-polarised) on 4 vCPUs (Intel Xeon), summing to 2.4 min.", "r²SCAN+U+rVV10 single point, 34 runs (spin-polarised): from 6 s (11 atoms, 50 k-points, light settings) to 28 s (22 atoms, 24 k-points, light settings) on 16 vCPUs, summing to 5.8 min.", "r²SCAN+U+rVV10 search for the lowest filling of the orbitals (11 atoms, 9 k-points, spin-polarised, light settings): 2.3 min on 4 vCPUs (Intel Xeon).", "r²SCAN+U+rVV10 relaxation, 11 runs (spin-polarised): from 8 s (11 atoms, 60 k-points, 2 steps) to 99 s (22 atoms, 64 k-points, 12 steps) on 16 vCPUs, summing to 6.1 min.", "r²SCAN+U+rVV10 single point with band energies, 3 runs (22 atoms, 64 k-points, spin-polarised): from 35 s (bands at 30 k-points) to 59 s (bands at 113 k-points) on 16 vCPUs (AMD EPYC), summing to 2.5 min.", "Together these used 4.2 vCPU-hours."]}}